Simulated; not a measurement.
{"step": "CH2CHCH* → CHCHCH* + H*", "face": "hexagonal MoSi₂(10-11)", "about": "Part of a network of reactions for the thermal atomic layer deposition of MoSi2 on itself. The slab was cut from the crystal at rev-vdW-DF2's lattice (a = 4.612, c = 6.600 Å), and is 6.8 Å thick, with its lowest 45% of atoms held and Si outermost. In rev-vdW-DF2 it had the lowest surface energy, by only 0.7%, of 24 endings of 6 low-index faces that aren't polar, each in its smallest cell, at chemical potentials midway between those of the film's equilibria with its two neighbouring solids. In rev-vdW-DF2's tests of this slab with Cl, CO and an adatom, a finer k-mesh than the energies' moved an energy of adsorption by up to 0.02 eV (1.5%), a wider cell (where the site was the same) by 0.02 eV (1.3%), and more held layers by 0.03 eV (2.0%), where the percentages are of those energies' mean size. The solid MoSi2 of a cycle's reactions is the usual form, against which this one's static energy is +0.028 eV an atom in rev-vdW-DF2. The film is taken to be this form of the crystal, though it may grow in another, or be amorphous.", "method": "Plane-wave PAW DFT in our DFT code. rev-vdW-DF2 made the structures and vibrations, from starts that learned potentials proposed, and r²SCAN+rVV10, optB88-vdW and RPBE are single points on those structures. optB88-vdW is close kin to rev-vdW-DF2, so their agreement shows little, and RPBE has no dispersion, so it binds large fragments too weakly. A star marks what is adsorbed. Each fragment is alone in its cell on a clean face, where a film that grows is crowded and rough. Energies are electronic, with no zero-point energy unless they say so. The slab is Mo18Si42, with its lowest 27 atoms held, in a cell of 1.07 nm² by 22.5 Å, with a dipole correction. Its k-mesh is 2×2 shifted for structures and 3×3 for energies, which are extrapolated from a Gaussian smearing of 0.2 eV. Each energy had a search for lower electronic states. rev-vdW-DF2's also tested for a magnet, and the other methods have spin only where it found one. Wavenumbers are with the slab held still, so by the reduced mass the stretch of a bond to one of its atoms is too low, by up to about half where that atom is much the lighter. Reactants and products are each at their lowest found, and apart, from runs that aren't among those timed here. Atoms count as bonded within 1.22 times the sum of their covalent radii plus 0.1 Å, and hollows of different stacking aren't told apart.", "search": "The learned potential PET-MAD began 18 scans and 40 guesses with the bonds half made, and refined the lowest, which it also tried at 24 other places. Another learned potential climbed from 32 copies of the lowest tops. DFT tried 2 of the lowest paths, and a lower one may exist. Moves between sites and conformers are taken to be faster than the step. One calculator jumped between all these structures, which is the likely cause of any warning on its trajectory's energy.", "known_errors": ["Against 15 barriers of small molecules on Ru, Rh, Ir and NiAl, derived from measurements (three are those of functionals that match molecular beams, one of them RPBE), the mean absolute error was 0.41 eV (46% of the mean size) in rev-vdW-DF2, 0.50 (55%) in r²SCAN+rVV10, 0.35 (39%) in optB88-vdW and 0.16 (18%) in RPBE. On average rev-vdW-DF2 put the 7 from the gas 0.56 eV (77%) too low, the 5 splittings on the surface 0.29 eV (31%) too low and the 3 recombinations 0.28 eV (22%) too high. In rev-vdW-DF2, 29 differences between them of over 0.2 eV (0.87 on average) were 58% off, and 86% had the right sign. So rev-vdW-DF2 missed our pass mark (0.2 eV and 25%, with differences under 50% off and 85% right in sign). RPBE met it. Trends between faces are barely tested. No measured case had a halogen, a precursor or a large ligand, or was on Mo or a silicide.", "A random 162 steps were searched again on PET-MAD alone, about three times as hard and from another seed. In rev-vdW-DF2 its top was over 0.1 eV lower (about 14% of a typical barrier) in 24, and that much higher in 11. Only 10 of the lower ones were converged saddles that lead to the products, and those were at most 0.5 eV lower.", "As a test of the program alone, VASP made r²SCAN+rVV10 single points on the same structures for 1099 steps of smaller fragments without spin. Its barriers differed from our DFT code's by a mean 0.004 eV (0.6% of their mean size), and by at most 0.03."], "outcome": "The top is a saddle that was converged on DFT's forces, with a negative curvature along its mode. DFT relaxations from its two sides gave the structures before and after it. Those could stop at 0.05 eV/Å, so either may be a shelf and no true minimum.", "top_above_the_reactants_eV": {"rev-vdW-DF2": 0.53, "r²SCAN+rVV10": 0.59, "optB88-vdW": 0.62, "RPBE": 0.74, "range": "0.21 eV, 34% of their mean size (0.09 eV without RPBE)"}, "reaction_energy_eV": {"rev-vdW-DF2": -0.55, "r²SCAN+rVV10": -0.57, "optB88-vdW": -0.5, "RPBE": -0.32, "range": "0.25 eV, 52% of their mean size (0.07 eV without RPBE)", "signs": "agree"}, "rates": {"about": "By transition-state theory, at kT/h over the highest in free energy of the top and the two sides, with no tunnelling, diffusion or count of equivalent paths. Where two fragments meet, a constant is per site, and is to be multiplied by both coverages. The adsorbate's atoms vibrate harmonically on a rigid slab, with imaginary modes and those under 50 cm⁻¹ raised to that, which understates the entropy of what is loosely bound.", "°C": [200, 300, 400], "forward": {"rev-vdW-DF2_zero_point_change_to_the_top_eV": -0.14, "rev-vdW-DF2_prefactor_over_the_top_at_300_°C_per_s": "2.9e+12", "log10_rate_constant_per_s": {"rev-vdW-DF2": [8.3, 9.0, 9.6], "r²SCAN+rVV10": [7.7, 8.5, 9.2], "optB88-vdW": [7.3, 8.2, 8.9], "RPBE": [6.1, 7.2, 8.0], "range": [2.2, 1.8, 1.6], "range_without_RPBE": [1.0, 0.8, 0.7]}}, "backward": {"rev-vdW-DF2_zero_point_change_to_the_top_eV": -0.04, "rev-vdW-DF2_prefactor_over_the_top_at_300_°C_per_s": "9.1e+12", "log10_rate_constant_per_s": {"rev-vdW-DF2": [1.9, 3.9, 5.3], "r²SCAN+rVV10": [1.1, 3.2, 4.7], "optB88-vdW": [1.4, 3.5, 4.9], "RPBE": [2.1, 4.0, 5.4], "range": [1.0, 0.8, 0.7], "range_without_RPBE": [0.8, 0.7, 0.6]}}}, "in_rev-vdW-DF2": {"apart": {"CH2CHCH*": "C to 1 Mo and 1 Si; C to 1 Si", "CHCHCH*": "C to 1 Mo and 1 Si (×2)", "H*": "H to 1 Mo and 1 Si"}, "along_the_path": {"before": {"eV_against_the_top_on_the_structures_mesh": -0.28, "parting_C5–H7_Å": 1.16, "bonded": "C to 1 Mo and 1 Si (×2); C to 1 Mo; H to 1 Mo"}, "top": {"eV_against_the_top_on_the_structures_mesh": 0.0, "parting_C5–H7_Å": 1.61, "bonded": "C to 1 Mo and 1 Si (×2); H to 1 Mo and 1 Si"}, "after": {"eV_against_the_top_on_the_structures_mesh": -0.24, "parting_C5–H7_Å": 2.39, "bonded": "C to 1 Mo and 1 Si (×2); H to 1 Mo and 2 Si"}}, "at_the_top": {"bonds_to_the_slab_Å": {"C1–Si(s)": [1.87], "C1–Mo(s)": [2.42], "C5–Si(s)": [1.88], "C5–Mo(s)": [2.42], "H7–Si(s)": [1.8], "H7–Mo(s)": [1.82]}, "own_bonds_Å": {"C1–H2": 1.09, "C1–C3": 1.39, "C3–H4": 1.1, "C3–C5": 1.47, "C5–H6": 1.1}, "bader_charge_e": -1.89, "bader_charges_e": {"C1": -0.84, "H2": 0.05, "C3": -0.07, "H4": 0.04, "C5": -0.85, "H6": 0.05, "H7": -0.27}, "work_function_eV": {"clean": 5.07, "with_it": 4.57}, "d_band_centre_of_the_bonded_atoms_when_clean_eV": -0.19, "largest_move_of_a_slab_atom_Å": 0.56, "wavenumbers_cm-1": "603i 204 257 352 427 469 558 635 687 749 925 969 1044 1123 1224 1298 1429 1453 2949 2960 3051", "structure_Å": "C1 0.00 0.00 0.87; H2 -0.04 0.89 1.51; C3 1.12 -0.81 1.02; H4 1.90 -0.44 1.70; C5 1.34 -2.19 0.57; H6 1.83 -2.80 1.35; H7 2.90 -2.09 0.19; Mo(s) 1.02 0.89 -1.14; Si(s) -1.60 -0.58 0.09; Mo(s) 2.44 -1.99 -1.57; Si(s) 0.15 -3.18 -0.50; Si(s) 4.70 -2.15 0.10"}}, "run_times": ["a search for a fragment's poses with the learned potential PET-MAD (67 atoms): 431 s on 16 vCPUs (Intel Xeon).", "a search for a step's saddles with the learned potential PET-MAD (67 atoms): 1,146 s on 16 vCPUs (Intel Xeon).", "rev-vdW-DF2 search for a saddle and its ends in our DFT code, with the learned potential PET-MAD choosing the steps (67 atoms): 293 s on 16 vCPUs (AMD EPYC).", "rev-vdW-DF2 relaxation of a slab in our DFT code (60 atoms): 35 s on 16 vCPUs (Intel Xeon).", "rev-vdW-DF2 single point on a slab in our DFT code, with a search for lower electronic states, 3 runs (60 to 67 atoms): 17 to 202 s each on 16 vCPUs (AMD EPYC).", "r²SCAN+rVV10 single point on a slab in our DFT code, with a search for lower electronic states, 2 runs (60 to 67 atoms): 61 to 67 s each on 16 vCPUs (AMD EPYC).", "optB88-vdW single point on a slab in our DFT code, with a search for lower electronic states, 2 runs (60 to 67 atoms): 67 to 101 s each on 16 vCPUs (Intel Xeon).", "RPBE single point on a slab in our DFT code, with a search for lower electronic states, 2 runs (60 to 67 atoms): 19 to 34 s each on 16 vCPUs (AMD EPYC, Intel Xeon).", "searches for saddles and their ends with a learned potential, and not DFT (67 atoms): 19 s on one shared H100.", "rev-vdW-DF2 force constants of an adsorbate by finite differences in our DFT code, 2 runs (67 atoms): 179 to 487 s each on 16 vCPUs (AMD EPYC, Intel Xeon)."]}